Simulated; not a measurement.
{"formula": "Sc2TaFe", "space_group": "Imm2", "property": "relaxed structure and formation energy", "method": {"name": "r²SCAN", "program": "dft", "known_error": "On magnetic metals in our tests, it missed measured formation enthalpies by 0.08 eV per atom and volumes by 2% on average. Its competing phases and elements may have used any of our builds. Put on one zero, their energies agreed within 0.13 meV per atom in nine of ten, but about one magnetic run in fifty ended in another state."}, "notes": ["A learned potential took the relaxation's first steps, and DFT finished it. No distortion of lower symmetry was looked for, except any that an order of spins or orbitals brings, so the crystal may be unstable against one.", "The values with spin–orbit coupling rest on a further run, with no atom moved and the spins started along c. All the others leave it out.", "The hull is built from a list of measured and predicted phases of these elements, in the same method. Most of those were relaxed by a learned potential and then loosely by DFT, which in a few left the potential's cell as it was.", "In our tests the cohesive energies of 22 transition metals missed by 0.4 eV per atom on average, and a compound carries its elements' errors in proportion.", "The states at the Fermi level are averaged over about 0.1 eV.", "A label such as Sc1 counts that element's sites, in the structure's order.", "The formation energy is relative to hcp Sc (ferromagnetic in r²SCAN, unlike the real metal; the moments lower that metal by about 40 meV per Sc atom), bcc Ta and ferromagnetic bcc Fe.", "Our list of phases has no other structure of this formula, so none was compared.", "r²SCAN puts the magnetic metals Cr, Fe and Co too low in energy beside many of their compounds, so one that has been made can seem unstable, most of all where that element is among its competing phases. In our tests, the formation energies of CoSb, Co₂P, Zr₂Co, HfCo₂, FeGe, FeSi and Cr₃Si lay about 0.1 to 0.2 eV per atom above measured ones, but those of Pt's alloys with Cr or Fe (CrPt₃, FePt, FePt₃ and Fe₃Pt) lay about as far below.", "r²SCAN can give a metal moments that are too large, or that the real one lacks, and can choose the wrong order."], "values": {"formation_energy_eV_per_atom": 0.092, "energy_above_hull_meV_per_atom": 156, "cohesive_energy_eV_per_atom": 5.08, "band_gap_eV": 0.0, "states_at_fermi_level_per_eV_per_atom": 0.66, "unenhanced_sommerfeld_coefficient_mJ_per_K2_per_mol_of_atoms": 1.55, "density_g_per_cm3": 7.36, "volume_Å3_per_atom": 18.43, "magnetic_order": "antiferromagnetic", "kind_of_order_is_decided_in_this_method": true, "net_moment_μB_per_formula_unit": 0.0, "formation_energy_with_spin_orbit_eV_per_atom": 0.088, "band_gap_with_spin_orbit_eV": 0.0, "states_at_fermi_level_with_spin_orbit_per_eV_per_atom": 0.67, "dimensions_of_bonding": 3, "is_polar": true, "nearest_neighbours_Å": {"Ta–Fe": 2.43, "Sc–Fe": 2.72}, "neighbours": {"Sc1": "2 Fe at 2.72 Å, 4 Ta at 2.99 Å and 6 Sc (2 at 3.13, 2 at 3.19 and 2 at 3.24 Å)", "Sc2": "4 Fe at 2.89 Å, 4 Ta (2 at 3.10 and 2 at 3.24 Å) and 6 Sc (2 at 3.13, 2 at 3.19 and 2 at 3.24 Å)", "Ta": "2 Fe at 2.43 Å (84° apart), 8 Sc (4 at 2.99, 2 at 3.10 and 2 at 3.24 Å) and 2 Ta at 3.24 Å [distorted anticuboctahedron]", "Fe": "2 Ta at 2.43 Å (84° apart) and 6 Sc (2 at 2.72 and 4 at 2.89 Å)"}, "shortest_distances_of_other_pairs_Å": {"Fe–Fe": 3.24}, "lowest_mixture_of_other_formulas": [{"formula": "ScFe2", "space_group": "Fd-3m", "share_of_atoms": 0.375, "formation_energy_eV_per_atom": -0.164, "structure_is_from": "the Materials Project"}, {"formula": "Sc", "share_of_atoms": 0.375}, {"formula": "Ta", "space_group": "P-42_1m", "share_of_atoms": 0.25, "formation_energy_eV_per_atom": -0.01, "lies_below_the_elements_reference": true, "structure_is_from": "the Materials Project"}], "energy_above_that_mixture_meV_per_atom": 156}, "structure": {"cell": {"a": 3.236, "b": 4.772, "c": 9.551}, "sites": [["Sc", "2a", 0, 0, 0], ["Sc", "2b", 0, 0.5, 0.2116], ["Ta", "2a", 0, 0, 0.4181], ["Fe", "2b", 0, 0.5, 0.7284]], "relaxed_in": "r²SCAN", "before_relaxation": {"source": "a calculated one from the Alexandria database", "space_group": "Imm2", "cell": {"a": 3.187, "b": 4.783, "c": 9.591}, "sites": [["Sc", "2a", 0, 0, 0], ["Sc", "2b", 0, 0.5, 0.2098], ["Ta", "2a", 0, 0, 0.4162], ["Fe", "2b", 0, 0.5, 0.7249]]}}, "run_times": {"relaxation_and_ground_state": ["The learned potential PET-OMat, first guess at the structure, which DFT may not use (4 atoms): 9 s on 4 vCPUs (AMD EPYC).", "r²SCAN single point, 12 runs: from 5 s (4 atoms, 432 k-points, light settings) to 1.9 min (8 atoms, 240 k-points, spin-polarised, light settings) on 4 vCPUs, summing to 5.0 min.", "r²SCAN single point, 6 runs (spin-polarised): from 17 s (16 atoms, 144 k-points, light settings) to 98 s (16 atoms, 140 k-points, light settings) on 16 vCPUs, summing to 5.2 min.", "r²SCAN relaxation, 8 runs (spin-polarised): from 16 s (4 atoms, 480 k-points, 6 steps) to 1.8 min (16 atoms, 144 k-points, 6 steps) on 16 vCPUs (Intel Xeon), summing to 6.8 min.", "r²SCAN single point, 2 runs (4 atoms, spin-polarised, light settings): 18 s (480 k-points) and 66 s (432 k-points) on 4 vCPUs.", "r²SCAN single point with band energies (8 atoms, 1,500 k-points, bands at 270 k-points, spin-polarised): 59 s on 16 vCPUs (Intel Xeon).", "r²SCAN single point with density of states (8 atoms, 150 k-points, 1,200-point k-mesh for the density of states, spin-polarised): 33 s on 16 vCPUs (Intel Xeon).", "r²SCAN+SOC single point with density of states (8 atoms, 150 k-points, 1,200-point k-mesh for the density of states): 72 s on 16 vCPUs (Intel Xeon).", "Together these used 4.4 vCPU-hours."]}}